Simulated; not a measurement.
{"formula": "Ca2In5Bi5", "space_group": "C2/m", "property": "orbital make-up of the electronic states", "method": {"name": "r²SCAN+rVV10, with Löwdin's projections of the states", "program": "our DFT code", "known_error": "In our tests on 61 crystals, our DFT code and VASP agreed within 0.05 eV on a centre and 1 point on a share nine times in ten, but another choice of orbitals often changes a share by 10 to 60% of itself, and typically moves a centre by 0.1 eV, or by 0.3 for an early metal's d and 0.7 for a metal's p."}, "notes": ["Our DFT code projects the states on free atoms' orbitals, made orthogonal by Löwdin's method, and our own script averages over energy, so counts and shares are approximate.", "A shell's centre is the mean energy of the middle 80% of its filled states, over all its element's atoms, and its marks are the means around their 10% and 90% points. Its count includes its share of the bonds, so a formally empty shell has one too.", "Energies are from the Fermi level, and states are counted down to −17 eV. A shell may have gaps between its marks, so its centre is a mean and needn't be a level. Weight in a distant band can pull a mark far out, and the centre too.", "Densities of states are of both spins, and are converged to about 5%, except beside narrow peaks and in dips. Those at the Fermi level are averaged over about 0.1 eV, so beside a steep edge they take in its tail.", "The rest of the states lies in shells that aren't named, such as most elements' outer s, or in no orbital, as between the atoms. Most metals' empty p shells aren't projected on, so their neighbours' counts and shares take in part of that weight.", "The empty d shell of Ca is projected on for the shares, and not for the counts.", "The d shell of Ca is wide enough to take in part of the neighbours' states, so its weight at the Fermi level can be too high.", "These states are calculated without spin–orbit coupling, which would split Bi 6p and In 5p."], "caution": "The crystal's structure or ground state is in some doubt; see the notes after the results.", "values": {"filled_shells": {"In 5s": {"electrons_per_atom": 1.4, "centre_eV": -4.94, "lower_mark_eV": -7.9, "upper_mark_eV": -1.4}, "In 5p": {"electrons_per_atom": 1.9, "centre_eV": null, "lower_mark_eV": null, "upper_mark_eV": -0.5}, "Bi 6s": {"electrons_per_atom": 1.8, "centre_eV": -10.67, "lower_mark_eV": -11.9, "upper_mark_eV": -5.2}, "Bi 6p": {"electrons_per_atom": 3.3, "centre_eV": -2.54, "lower_mark_eV": -5.9, "upper_mark_eV": -0.6}}, "states_at_the_fermi_level_per_eV_per_atom": 0.29, "mean_states_per_eV_per_atom_in_ranges_from_the_fermi_level": {"−1.5 to 0 eV": 0.53, "−0.3 to 0 eV": 0.46, "0 to 0.3 eV": 0.28, "0 to 1.5 eV": 0.4}, "shares_at_the_fermi_level_percent": {"Bi 6p": 42, "In 5p": 32, "Ca 3d": 10, "In 5s": 8, "Bi 6s": 5, "the rest": 4}, "states_at_the_fermi_level_per_eV_per_atom_of_its_element": {"Ca 3d": 0.17, "In 5s": 0.053, "In 5p": 0.22, "Bi 6s": 0.032, "Bi 6p": 0.29}}, "structure": {"cell": {"a": 17.221, "b": 4.454, "c": 11.365, "beta": 123.84}, "sites": [["Ca", "4i", 0.1596, 0, 0.5242], ["In", "2a", 0, 0, 0], ["In", "4i", 0.0782, 0, 0.7507], ["In", "4i", 0.1977, 0, 0.2518], ["Bi", "2d", 0, 0.5, 0.5], ["Bi", "4i", 0.2843, 0, 0.9134], ["Bi", "4i", 0.4489, 0, 0.7519]], "relaxed_in": "r²SCAN+rVV10", "starting_structure": "a calculated one from the Alexandria database"}, "ground_state": {"method": "r²SCAN+rVV10", "program": "our DFT code", "energy_above_hull_meV_per_atom": 108, "magnetic_order": "none"}, "notes_on_the_results": {"notes": ["Part of In 5p lies far down, among the s bands, which pull its lower mark down to −10.5 eV, and can pull its centre too, which comes out at −3.11 eV, so neither is given as a value.", "Within 1.5 eV of the Fermi level the density of states, per eV and atom and averaged over about 0.1 eV, is highest (0.60) at the lower end of that range. Within 1.5 eV of the Fermi level it is lowest (0.27) at +0.25 eV.", "The remaining notes are on the crystal's structure and ground state.", "The crystal's relaxation moved far from the starting structure."]}, "run_times": {"this_property": ["Our DFT code, r²SCAN+rVV10 single point with density of states, 2 runs (12 atoms, 9×9×9 k-mesh, 16×16×16 k-mesh for the density of states): 4.7 to 5.7 min each on 16 vCPUs (Intel Xeon).", "Of these, the runs added for the analysis of the shells (methods run: r²SCAN+rVV10) used 91 vCPU-minutes.", "Of these, the runs added for the analysis of the Fermi level (methods run: r²SCAN+rVV10) used 75 vCPU-minutes.", "A calculation may also rest on runs that weren't added for it."]}}